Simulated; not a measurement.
{"formula": "Cu2ZrTe3", "space_group": "C2/m", "property": "point defect", "of": {"defect": "Tb on Cu's site", "site": ["Cu", "4i", 0.0487, 0, 0.1482]}, "method": {"name": "HSE06 supercell at one k-point, with the atoms held where r²SCAN+rVV10 left them after a search in PBEsol, and corrected for its size, with the 4f electrons of Tb held in the core, as many as Tb³⁺ has", "program": "VASP 6.6.1, with our DFT code for the band gap and the permittivities, and pydefect 0.10.1 for the correction", "known_error": "This sort of defect wasn't checked systematically, but donors' levels deeper than 0.1 eV were 0.3 eV from measured ones on average, and anion vacancies' 0.5 eV; any level at which the 4f shell of Tb gains or loses an electron is missing, and so is any charge that needs one; those tests had no host whose gap r²SCAN closes."}, "notes": ["The remaining notes are on the crystal's structure and ground state.", "r²SCAN+rVV10 puts Cu's and Ag's filled d levels too high, so such a compound's gap is typically 0.6 to 1.1 eV too narrow, and can close."], "caution": "Some of these results are doubtful; see the notes after them.", "structure": {"cell": {"a": 20.375, "b": 4.062, "c": 7.289, "beta": 98.83}, "sites": [["Cu", "4i", 0.0487, 0, 0.1482], ["Cu", "4i", 0.2857, 0, 0.576], ["Zr", "4i", 0.3539, 0, 0.9493], ["Te", "4i", 0.079, 0, 0.8171], ["Te", "4i", 0.2499, 0, 0.2204], ["Te", "4i", 0.4154, 0, 0.6372]], "relaxed_in": "r²SCAN+rVV10", "starting_structure": "a calculated one from the Materials Project"}, "values": {"host_band_gap_eV": 0.3, "stable_charges": [2, 1, 0], "further_charges_may_be_stable": true, "transition_levels": [{"charges": "+2/+1", "above_valence_band_eV": 0.06, "below_conduction_band_eV": 0.24, "kind": "shallow donor"}, {"charges": "+1/0", "above_valence_band_eV": 0.24, "below_conduction_band_eV": 0.06, "kind": "shallow donor"}]}, "ground_state": {"method": "r²SCAN+rVV10", "program": "our DFT code", "energy_above_hull_meV_per_atom": 0, "magnetic_order": "none"}, "notes_on_the_results": {"notes": ["Charges from +2 to 0 were calculated, in a supercell of 48 atoms whose images lie 10.9 Å apart. There, at one mean-value k-point, away from Γ, VASP relaxed 14 defect structures with PBEsol, and then, with r²SCAN+rVV10, the best at each charge that the defect held. A relaxation stops, often at its first step in the second functional, once it is predicted to gain under 4 meV more in the first or 8 meV in the second, and that gain is counted. One that runs out of steps may have up to 50 meV left. The size correction (after Kumagai and Oba) uses a static permittivity of 11 to 21 by axis, from our DFT code's perturbation theory with r²SCAN. That functional gives this crystal next to no gap, so the permittivity is a rough one, from a coarse k-mesh that avoids the points of high symmetry, and with the response to a field in HSE06. Of two sites it is on the one that is lowest at a charge of +2, by 0.65 eV in PBEsol. Its other charges were started only there, and on another site its levels may differ.", "VASP then ran HSE06 on three of the defect's structures and on the perfect cell, with the atoms held. Those are the states that were stable in r²SCAN or might become so, and the hybrid hasn't tested any other charge. The valence-band top is the perfect cell's highest level, moved by r²SCAN's step from its k-point to the true top, and the gap of 0.3 eV is HSE06's by our DFT code. Spin–orbit coupling is left out, and may narrow that gap by up to a few tenths of an eV.", "As the Fermi level rises through the gap, the defect's charge goes from +2 to +1, then 0. (+2/+1) is shallow: no deeper state of its electron was found, and a hydrogen-like model with a calculated band mass of 0.94 free-electron masses binds it by roughly 0.24 eV. (+1/0) is shallow: no deeper state of its electron was found, and a hydrogen-like model with a calculated band mass of 0.94 free-electron masses binds it by roughly 0.06 eV. No negative state was found to be stable in the gap.", "Counting from the valence-band top, the study from r²SCAN+rVV10's energies, in the same gap, has (+2/+1) shallow, about 0.24 eV from the conduction-band bottom by a hydrogen-like model; (+1/0) shallow, about 0.06 eV from the conduction-band bottom by a hydrogen-like model.", "At a charge of +2, it has 5 Te at 2.89 to 3.44 Å, where Cu had 4 Te at 2.58 to 2.65 Å, 1 Cu at 2.70 Å and 2 Zr at 3.00 Å (of which 1 Cu is now 3.91 Å away and 2 Zr are now 4.15 to 4.18 Å away), and lies 1.8 Å off the site, and one Te atom has moved 1.0 Å towards the defect's site.", "The 4f electrons of Tb are held in the core, so any band edge, level or trapping that they would bring is left out. No run was made at a negative charge, since the search stops where PBEsol shows no level of the defect's own for more electrons, so such a state isn't ruled out.", "With so narrow a gap in r²SCAN the bands are far from parabolic, so the band mass is rough, and so is a shallow level's depth. Only the nearest neighbours are listed, so longer bonds may be left out.", "A shallow level's depth isn't the hybrid's own, since the model takes its mass and permittivity from the study in r²SCAN. The level (+2/+1) lies so near the valence-band top that the charge +2 may not be stable.", "In r²SCAN+rVV10 the crystal's bands meet or nearly do, so its step to the valence-band top is rough."]}, "run_times": {"this_property": ["Our DFT code, r²SCAN single point (12 atoms, 36 k-points): 10 s on 4 vCPUs (AMD EPYC).", "Our DFT code, r²SCAN single point (12 atoms, 360 k-points): 16 s on 16 vCPUs (AMD EPYC).", "Our DFT code, r²SCAN single point with band energies, 3 runs (12 atoms, 160 k-points): from 10 s (bands at 21 k-points) to 22 s (bands at 233 k-points) on 16 vCPUs (AMD EPYC), summing to 43 s.", "Our DFT code, r²SCAN single point with band energies (12 atoms, 80 k-points, bands at 4 k-points): 20 s on 4 vCPUs (AMD EPYC).", "Our DFT code, HSE06 single point with band energies, 4 runs (12 atoms, 64 k-points): from 6.2 min (bands at 3 k-points) to 8.2 min (bands at 11 k-points) on 16 vCPUs (AMD EPYC), summing to 30 min.", "Our DFT code, HSE06 single point (12 atoms, 64 k-points): 3.6 min on 16 vCPUs (AMD EPYC).", "Our DFT code, r²SCAN DFPT permittivity and Born charges with their ground state, stopped by an error (12 atoms, 36 k-points): 4.5 min on 16 vCPUs (AMD EPYC).", "Our DFT code, HSE06 DFPT permittivity and Born charges with their ground state (12 atoms, 36 k-points): 46 min on 32 vCPUs (AMD EPYC).", "Our DFT code, r²SCAN DFPT Γ-point phonons with their ground state (12 atoms, 36 k-points): 19 min on 16 vCPUs (AMD EPYC).", "pydefect, finite-size charge corrections, 13 runs: 2 to 4 s each on 4 vCPUs (AMD EPYC), summing to 34 s.", "Its runs, timed or not, include those on the perfect crystal, and the semilocal search for the defect's structures."]}}